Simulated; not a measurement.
{"formula": "AgGaTe2", "space_group": "I-42d", "property": "the electronic and static permittivities, Born charges and optical vibrations at Γ", "method": {"name": "the dielectric response, starting from the crystal as relaxed in PBE0", "program": "our DFT code", "as_run": ["Our DFT code calculated the response to a field and the vibrations at Γ by perturbation theory in PBE0, for the relaxed crystal. The force constants come from a coarser k-mesh than usual, and are corrected by the change that r²SCAN shows between the two."], "in_general": "Perturbation theory gives the electronic permittivity and, except in most magnets, the Born charges. Where it can't take the ground state's functional, another stands in. Harmonic vibrations give the ions' part. Against measurements, r²SCAN's electronic permittivity was typically 5% off (HSE06's 2%), at worst 31% high or 66% low, and the top frequency 3%. Across 120 crystals, r²SCAN's static permittivity was typically 4% off below 20, and 21% above. Our DFT code gives the electrons' response and force constants. A repeat uses VASP. Our own scripts take slopes where runs give only forces or Berry phases, impose symmetry and sum rules, find the modes, and apply Gonze and Lee's formulas."}, "notes": ["Our DFT code calculated the response to a field and the vibrations at Γ by perturbation theory in PBE0, for the relaxed crystal. The force constants come from a coarser k-mesh than usual, and are corrected by the change that r²SCAN shows between the two."], "caution": "Some of these results are doubtful; see the notes after them.", "structure": {"cell": {"a": 6.375, "c": 12.128}, "sites": [["Ag", "4a", 0, 0, 0], ["Ga", "4b", 0, 0, 0.5], ["Te", "8d", 0.2714, 0.25, 0.125]], "relaxed_in": "PBE0", "starting_structure": "a measured one from the Crystallography Open Database"}, "values": {"electronic_permittivity": null, "static_permittivity": null, "refractive_index": null, "birefringence": null, "lowest_optical_vibration_at_Γ_in_cm⁻¹": null, "highest_vibration_at_Γ_without_the_longitudinal_shift_in_cm⁻¹": null, "highest_vibration_at_Γ_with_the_longitudinal_shift_in_cm⁻¹": null}, "notes_on_the_results": {"notes": ["This tool's values are printed only as calculated, and are too unsure to count as results. The response to a field didn't converge with the k-points of our usual mesh, nor with those of a finer one.", "Electronic permittivity ε∞, with the ions held: 8.26 in the plane of a and b and 8.33 along c, with a mean of 8.29. Well below the gap and above the vibrations, the mean gives a refractive index of 2.878, and the birefringence is 0.011, with the higher index for a field along c.", "Born charges in e, as means over directions: Ag +1.14, Ga +2.64, Te −1.89 (principal values −2.55, −1.69 and −1.44).", "Static permittivity, with the ions free and the cell held: 10.4 in the plane of a and b and 10.8 along c, with a mean of 10.5. Of the 2.23 that the ions add to the mean, 0.58 comes from the vibration at 205 cm⁻¹ (kinetic energy 77% Ga and 23% Te), 0.49 from that at 198 cm⁻¹ (56% Ga and 44% Te) and 0.36 from that at 197 cm⁻¹ (60% Ga and 40% Te). The lowest vibration that adds 0.1 or more is at 111 cm⁻¹ (57% Ag, 31% Te and 13% Ga), and adds 0.26. The polar vibrations' mean frequency, weighted by what each adds and taken over inverse squares, is 160 cm⁻¹. That leaves out those under 111 cm⁻¹, which together add only 0.06.", "Optical vibrations at Γ, without the longitudinal shift, in cm⁻¹: 34* (×2), 55*, 58, 69* (×2), 111* (×2), 120, 127, 128, 129*, 131* (×2), 144, 197* (×2), 198*, 203, 205* (×2). Those marked * are infrared-active. The lowest one's kinetic energy is 55% Ag and 40% Te, and the highest one's 77% Ga and 23% Te. With the field that a long polar wave brings, the highest frequency in any direction is 220 cm⁻¹, and that vibration's kinetic energy is 71% Ga and 29% Te."], "on_the_method": {"caveats": ["This tool's values are printed only as calculated, and are too unsure to count as results."]}}, "run_times": {"this_calculation": ["Our DFT code, PBE0 DFPT Γ-point phonons with their ground state (8 atoms, 16 k-points): 4.7 min on 16 vCPUs (AMD EPYC).", "Our DFT code, r²SCAN DFPT Γ-point phonons with their ground state (8 atoms, 16 k-points): 77 s on 4 vCPUs (AMD EPYC).", "Our DFT code, r²SCAN DFPT Γ-point phonons with their ground state (8 atoms, 147 k-points): 2.4 min on 16 vCPUs (AMD EPYC).", "Our DFT code, PBE0 single point (8 atoms, 32 k-points): 29 s on 16 vCPUs (AMD EPYC).", "Our DFT code, PBE0 DFPT permittivity and Born charges with their ground state (8 atoms, 32 k-points): 5.5 min on 16 vCPUs (AMD EPYC).", "Our DFT code, PBE0 DFPT permittivity and Born charges with their ground state (8 atoms, 147 k-points): 7.8 h on 32 vCPUs (AMD EPYC).", "Our DFT code, r²SCAN DFPT permittivity and Born charges with their ground state (8 atoms, 32 k-points): 93 s on 4 vCPUs (AMD EPYC).", "Our DFT code, r²SCAN DFPT permittivity and Born charges with their ground state, 2 runs (8 atoms): 4.0 min (147 k-points, 320-point k-mesh for the field's response in a reduced basis) and 12 min (600 k-points, 720-point k-mesh for the field's response in a reduced basis) on 16 vCPUs (Intel Xeon).", "Together these used 258 vCPU-hours."]}}